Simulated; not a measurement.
{"formula": "SrS2O7", "space_group": "P-1", "property": "lattice thermal conductivity", "of": {"temperature_K": 300}, "method": {"name": "the phonons' Boltzmann equation with three-phonon, four-phonon and isotope scattering, and wave-like tunnelling between branches, on forces from r²SCAN", "program": "The DFT code, phono3py 4.13 and FourPhonon 1.3, with our own scripts for the force constants", "known_error": "In our tests near 300 K, some in PBEsol, crystals that were too anharmonic for this method or had imaginary modes came out at 0.3 to 4 times the measured value."}, "notes": ["The crystal is taken as perfectly ordered, and any mixing of its elements on one kind of site, as in a solid solution, would usually lower the conductivity, and greatly if their masses differ widely.", "An element's sites are numbered in the order in which the structure lists them.", "Wavevectors q are in the reciprocal axes of the conventional cell.", "The remaining notes are on the crystal's structure and ground state.", "The gap in r²SCAN is typically 20 to 30% too narrow, by our tests."], "caution": "Some of these results are doubtful; see the notes after them.", "structure": {"cell": {"a": 5.542, "b": 7.751, "c": 9.45, "alpha": 93.94, "beta": 97.18, "gamma": 109.27}, "sites": [["Sr", "1a", 0, 0, 0], ["Sr", "1h", 0.5, 0.5, 0.5], ["S", "2i", 0.0018, 0.6485, 0.2661], ["S", "2i", 0.3262, 0.7289, 0.8148], ["O", "2i", 0.0764, 0.7949, 0.1769], ["O", "2i", 0.1439, 0.3187, 0.6245], ["O", "2i", 0.122, 0.8065, 0.8165], ["O", "2i", 0.2072, 0.5814, 0.3176], ["O", "2i", 0.2034, 0.5169, 0.8519], ["O", "2i", 0.407, 0.7169, 0.6756], ["O", "2i", 0.4637, 0.1958, 0.0665]], "relaxed_in": "r²SCAN", "starting_structure": "a guess, made by putting other elements into another crystal's structure, and relaxing or resizing it with learned potentials"}, "values": {"conductivity_W_per_m_K": null}, "ground_state": {"method": "r²SCAN", "program": "dft", "energy_above_hull_meV_per_atom": 16, "magnetic_order": "none"}, "notes_on_the_results": {"notes": ["The conductivity isn't settled, since the calculation gives its phonons a mean width of 42.0% of their frequencies, counting none as over 100%, which is too wide for the method, whose limit is 8%. That width may be the method's error, since the crystal has stiff bonds, with phonons up to 1345 cm⁻¹, and where such bonds swing, as in a molecular ion, this method can overstate four-phonon scattering. Without four-phonon scattering, whose calculated rates are unsure once they are so high, the mean width would be 6.3%. The fitted force constants give no imaginary phonon.", "The solution itself came to 1.42 W/(m K), as a mean over directions. That and the figures below may be far off, and count as no values. In our tests, crystals that were too anharmonic mostly came out at 0.4 to 0.9 times their measured conductivities, but CuI at 4 times. The force constants were fitted to the forces in 142 randomly displaced supercells, with Born charges found by perturbation theory with r²SCAN.", "By direction, the solution came to 1.74 W/(m K) along a, 1.17 along b and 1.56 along c, and its principal values are 0.92, 1.52 and 1.81. The lowest lies 14° from the normal to a and c.", "The heat capacity is 1.43 MJ/(m³ K). In displacements as large as classical thermal motion's, the cubic forces are 13% of the harmonic ones. The strongest bonds set that figure, which says little of a loosely held atom. Over all the modes, most of which carry little heat, the phonons' widths are on average 42.0% of their frequencies, and would be 6.3% without four-phonon scattering. Four-phonon collisions make 66% of the scattering of those that carry the heat.", "Half of the heat is carried by phonons below 149 cm⁻¹, and nine tenths below 596, in a spectrum that reaches 1345 and whose widest gap runs from 807 to 1063. Half is carried by free paths of over 0.55 nm, in modes that hold 2.6% of the heat capacity. Half is carried by phonons that are faster than 1.7 km/s, and half by those that live longer than 0.34 ps. These medians follow whichever modes still carry the heat, so more scattering can raise them.", "By frequency, in steps of 100 cm⁻¹ from zero, the shares of the heat are 42, 18, 6, 1, 0, 24, 0 and 7%, with 2% above 800. By branch, counted from the lowest at each wavevector, the first 6 carry 12, 16, 6, 2, 1 and 0%, and the other 54 together 64%.", "These are the 8 modes with the largest shares of the heat on this mesh of 315 wavevectors, each with its number of equivalent wavevectors, its frequency, speed and lifetime, and their joint share: branch 2 at q = (1/9, 0, 0), ×2, 16 cm⁻¹, 3.4 km/s, 2.2 ps, 5.0%; branch 2 at q = (1/9, 0, −1/5), ×2, 19 cm⁻¹, 3.1 km/s, 1.5 ps, 2.7%; branch 1 at q = (1/9, 0, 0), ×2, 9 cm⁻¹, 1.8 km/s, 4.1 ps, 2.5%; branch 3 at q = (0, 0, 1/5), ×2, 26 cm⁻¹, 4.1 km/s, 0.51 ps, 1.9%; branch 40 at q = (0, 1/7, −1/5), ×2, 575 cm⁻¹, 4.5 km/s, 1.2 ps, 1.6%; branch 1 at q = (0, 1/7, 0), ×2, 4 cm⁻¹, 1.5 km/s, 3.9 ps, 1.6%; branch 2 at q = (−1/9, 1/7, 1/5), ×2, 16 cm⁻¹, 2.4 km/s, 1.2 ps, 1.2%; branch 40 at q = (1/9, 0, 0), ×2, 578 cm⁻¹, 3.6 km/s, 1.3 ps, 1.1%. The modes nearest Γ also stand for the longer waves that the mesh misses, so their shares, and those of the lowest frequencies, depend on the mesh. The four-phonon rates are sampled at random, so the lifetime and share of a mode that is scattered mostly that way can be far off.", "It would be 24% higher without four-phonon scattering, the same with one isotope of each element, and the same by relaxation times, which treat every collision as resisting the flow. Tunnelling between modes gives 95% of it, or 1.4 W/(m K), which is left out of the shares of the heat above. In grains of 100 nm, whose walls scatter every phonon, it is 1.42 W/(m K), or 100% as much. That includes 1.4 W/(m K) of tunnelling, which was calculated again with the walls' scattering added to the modes' widths. Of the heat in those grains, tunnelling aside, half is carried below 151 cm⁻¹ and nine tenths below 596, and the lowest three branches carry 32%. With tunnelling, the conductivity within such a grain is 1.74 W/(m K) along a, 1.17 along b and 1.56 along c. Tunnelling isn't calculated again for the mean values without four-phonon scattering and with one isotope of each element, but is held at 1.4 W/(m K).", "By the fitted force constants, the lowest optical mode at Γ is 29 cm⁻¹, with 47% of its kinetic energy on O (12% on O7 and 12% on O3), 37% on Sr (28% on Sr2) and 16% on S; and the lowest mode of the waves that double the cell, at q = (1/2, 0, 1/2), is 3 cm⁻¹, with 46% of its kinetic energy on O (12% on O1 and 11% on O4), 38% on Sr (20% on Sr2 and 18% on Sr1) and 16% on S (10% on S1). Under 40 cm⁻¹ the fit can be off by tens of cm⁻¹, and can hide a weak instability. A mode can be low because its atoms are heavy, so these shares needn't show which atom is held most loosely.", "At 300 K its phonons are strongly damped. Heat then also shifts their frequencies, which is left out, and can change the value by a third or more. The widths and the four-phonon share may be too high, and the conductivity too low, since the crystal has stiff bonds, with phonons up to 1345 cm⁻¹, and where such bonds swing, as in a molecular ion, this method can overstate four-phonon scattering.", "In its harmonic spectrum, by frozen waves, a mode at Γ or on the zone's boundary is too soft, beside the calculation's noise, to be sure of its frequency or that it's real."]}, "run_times": {"this_property": ["Drawing of randomly displaced supercells: 2 s on 4 vCPUs (AMD EPYC).", "r²SCAN single point, 146 runs: from 7 s (60 atoms, 4 k-points) to 26 s (100 atoms, 6 k-points) on 16 vCPUs, summing to 34 min.", "r²SCAN DFPT permittivity and Born charges with their ground state (20 atoms, 24 k-points, further k-points of its own for the field's response): 16 s on 16 vCPUs (AMD EPYC).", "phono3py and FourPhonon, phonon Boltzmann transport with three-phonon scattering and randomly sampled four-phonon processes, after a fit of force constants to given forces (20 atoms, 315 three-phonon q-points): 18 min on 16 vCPUs (AMD EPYC).", "Together these used 14 vCPU-hours."]}}